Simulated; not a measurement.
{"formula": "Ca3ZrSi2O9", "space_group": "P2_1/c", "property": "the electronic and static permittivities, Born charges and optical vibrations at Γ", "method": {"name": "the dielectric response, starting from the crystal as relaxed in r²SCAN", "program": "our DFT code", "run_in": "r²SCAN", "as_run": ["Our DFT code calculated the response to a field and the vibrations at Γ by perturbation theory in r²SCAN, for the relaxed crystal."], "by_quantity": ["birefringence: r²SCAN, of the electrons alone, at long wavelengths; in size", "refractive index: r²SCAN, of the electrons alone, at long wavelengths"], "in_general": "Perturbation theory gives the electronic permittivity and, except in most magnets, the Born charges. Where it can't take the ground state's functional, another stands in. Harmonic vibrations give the ions' part. Against measurements, r²SCAN's electronic permittivity was typically 5% off (HSE06's 2%), at worst 31% high or 66% low, and the top frequency 3%. Across 120 crystals, r²SCAN's static permittivity was typically 4% off below 20, and 21% above. Our DFT code gives the electrons' response and force constants. A repeat uses VASP. Our own scripts take slopes where runs give only forces or Berry phases, impose symmetry and sum rules, find the modes, and apply Gonze and Lee's formulas."}, "notes": ["Our DFT code calculated the response to a field and the vibrations at Γ by perturbation theory in r²SCAN, for the relaxed crystal."], "values": {"electronic_permittivity": 3.12, "static_permittivity": 11.6, "refractive_index": 1.766, "birefringence": 0.027, "lowest_optical_vibration_at_Γ_in_cm⁻¹": 83, "highest_vibration_at_Γ_without_the_longitudinal_shift_in_cm⁻¹": 1048, "highest_vibration_at_Γ_with_the_longitudinal_shift_in_cm⁻¹": 1090}, "structure": {"cell": {"a": 7.374, "b": 10.181, "c": 10.425, "beta": 91.09}, "sites": [["Ca", "4e", 0.1183, 0.1721, 0.0883], ["Ca", "4e", 0.3646, 0.0788, 0.3871], ["Ca", "4e", 0.3732, 0.6955, 0.4003], ["Zr", "4e", 0.1228, 0.5643, 0.1149], ["Si", "4e", 0.1674, 0.6234, 0.6833], ["Si", "4e", 0.4017, 0.1352, 0.809], ["O", "4e", 0.0856, 0.0047, 0.2532], ["O", "4e", 0.095, 0.111, 0.511], ["O", "4e", 0.1063, 0.7363, 0.2436], ["O", "4e", 0.1418, 0.6191, 0.5308], ["O", "4e", 0.3061, 0.5002, 0.2631], ["O", "4e", 0.3425, 0.6083, 0.0154], ["O", "4e", 0.3557, 0.235, 0.2246], ["O", "4e", 0.3792, 0.1679, 0.9585], ["O", "4e", 0.3834, 0.6063, 0.7265]], "relaxed_in": "r²SCAN", "starting_structure": "a measured one from the Crystallography Open Database"}, "notes_on_the_results": {"notes": ["Electronic permittivity ε∞, with the ions held: 3.07 along b, and from 3.12 to 3.17 in the plane of a and c, with a mean of 3.12. Well below the gap and above the vibrations, the mean gives a refractive index of 1.766, and the birefringence is 0.027.", "Born charges in e, as means over directions, with their range over an element's sites: Ca +2.36 to +2.48, Zr +4.76, Si +3.13, O −2.24 to −1.86.", "Static permittivity, with the ions free and the cell held: 12.0 along b, and from 10.1 to 12.6 in the plane of a and c, with a mean of 11.6. Of the 8.44 that the ions add to the mean, 0.72 comes from the vibration at 93 cm⁻¹ (kinetic energy 56% O and 31% Ca). The polar vibrations' mean frequency, weighted by what each adds and taken over inverse squares, is 172 cm⁻¹.", "Optical vibrations at Γ, without the longitudinal shift, run from 83 to 1048 cm⁻¹, and number 177. The lowest one's kinetic energy is 41% O, 35% Ca and 20% Zr, and the highest one's 59% O and 40% Si. With the field that a long polar wave brings, the highest frequency in any direction is 1090 cm⁻¹."]}, "run_times": {"this_calculation": ["Our DFT code, r²SCAN DFPT Γ-point phonons, permittivity and Born charges with their ground state (60 atoms, 12 k-points, further k-points of its own for the field's response): 5.7 min on 16 vCPUs (AMD EPYC)."]}}